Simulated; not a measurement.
{"formula": "Ba2ScO3F", "space_group": "P4/nmm", "property": "effective masses", "method": {"name": "r²SCAN without spin–orbit coupling or phonons, as the bare bands' conductivity masses, averaged over each edge's carriers at 300 K", "program": "The DFT code and BoltzTraP2 26.3.1", "known_error": "In our tests against HSE06 with spin–orbit coupling, r²SCAN's mean masses were 8% off for the electrons of 12 semiconductors and 13% off for the holes of nine, which were mostly too light."}, "notes": ["A carrier's mass is the harmonic mean over directions.", "The distance to the next band is the least at one k-point, among the states within 0.1 eV of the edge.", "Values are capped at 50 mₑ. A heavier mass is only rough, and the interpolation's noise can make it far too light.", "The remaining notes are on the crystal's structure and ground state.", "The gap in r²SCAN is typically 20 to 30% too narrow, by our tests."], "caution": "Some of these results are doubtful; see the notes after them.", "structure": {"origin_choice": 2, "cell": {"a": 4.137, "c": 13.693}, "sites": [["Ba", "2c", 0.25, 0.25, 0.1037], ["Ba", "2c", 0.25, 0.25, 0.3792], ["Sc", "2c", 0.25, 0.25, 0.7648], ["O", "2c", 0.25, 0.25, 0.9106], ["O", "4f", 0.75, 0.25, 0.2568], ["F", "2c", 0.25, 0.25, 0.5791]], "relaxed_in": "r²SCAN", "starting_structure": "a calculated one from the Open Quantum Materials Database"}, "values": {"electron_mass_mₑ": 0.69, "electron_masses_by_direction_mₑ": {"in the ab plane": 0.55, "along c": 1.4}, "electron_density_of_states_mass_mₑ": 0.7, "effective_density_of_conduction_states_at_300_K_per_cm3": 1.5e+19, "conduction_bottom_at": "Γ", "distance_to_the_next_conduction_band_eV": 0.56, "hole_mass_mₑ": 2.3, "hole_masses_by_direction_mₑ": {"in the ab plane": 1.5, "along c": "over 50"}, "hole_density_of_states_mass_mₑ": 4.3, "effective_density_of_valence_states_at_300_K_per_cm3": 2.3e+20, "valence_top_at": "A", "distance_to_the_next_valence_band_eV": 0.0}, "ground_state": {"method": "r²SCAN", "program": "dft", "energy_above_hull_meV_per_atom": 0, "magnetic_order": "none"}, "notes_on_the_results": {"notes": ["Holes, whose edge lies at A: 1.50 mₑ in the ab plane and 3100 along c, with a harmonic mean of 2.26. Their density-of-states mass, with all bands and valleys, is 4.32 mₑ. Two bands meet at the edge.", "HSE06 puts the valence top at M, so the holes' masses may differ from these."]}, "run_times": {"this_property": ["r²SCAN single point with band energies, 2 runs (14 atoms, 36 k-points): 8 s (bands at 1 k-point) and 10 s (bands at 33 k-points) on 4 vCPUs (AMD EPYC).", "r²SCAN single point with band energies, 4 runs (14 atoms, 36 k-points): from 10 s (bands at 114 k-points) to 22 s (bands at 320 k-points) on 16 vCPUs (AMD EPYC), summing to 59 s.", "BoltzTraP2, band interpolation and Boltzmann transport (14 atoms, 5 bands, 231 irreducible k-points): 4 s on 4 vCPUs (Intel Xeon).", "Together these used 17 vCPU-minutes."]}}